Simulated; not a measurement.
{"formula": "BiRhO3", "space_group": "Pnma", "property": "Seebeck coefficient against doping and temperature", "of": {"carriers": "electrons"}, "method": {"name": "Boltzmann equation at a constant relaxation time, on HSE06's bands with spin–orbit coupling, as our own script fitted them to its levels and r²SCAN's", "program": "The DFT code and BoltzTraP2 26.3.1", "known_error": "In our tests on 16 doped crystals with gaps under 1 eV in r²SCAN, it missed 66 measured coefficients by 20 μV/K in the median, and nine in ten by under 70."}, "notes": ["BoltzTraP2 interpolated the bands from 292 k-points that symmetry leaves distinct, and misses further points near the edges by about 2 meV.", "Each mass is that of one parabolic band with as many electrons and the same conductivity or Seebeck coefficient.", "The values without an axis are for grains of all orientations side by side.", "While one sign of carrier conducts, the coefficient depends on how the relaxation time changes with energy, and not on its length. The second set of values has scattering in proportion to the density of states, which in doped crystals missed measurements by more, nearly always falling short, and sometimes had the wrong sign.", "Doping only moves the Fermi level in the static crystal's bands, which is crude at 10²¹ per cm³. Phonon drag and polarons are left out, and whether the crystal can be so doped or so heated isn't calculated.", "The remaining notes are on the crystal's structure and ground state.", "A real form can lie above another if it is made at high pressure or temperature. DFT can also misrank two forms, as r²SCAN puts rutile above anatase, and hcp Co above bcc."], "caution": "Some of these results are doubtful; see the notes after them.", "structure": {"cell": {"a": 5.853, "b": 7.756, "c": 5.361}, "sites": [["Bi", "4c", 0.0632, 0.25, 0.4846], ["Rh", "4a", 0, 0, 0], ["O", "4c", 0.4589, 0.25, 0.618], ["O", "8d", 0.1865, 0.5428, 0.6723]], "relaxed_in": "r²SCAN", "starting_structure": "a calculated one from the Materials Project"}, "values": {"net_doping_per_cm3": [1e+18, 1e+19, 1e+20, 1e+21], "seebeck_coefficient_microvolt_per_K": {"300 K": [-601, -404, -212, -73], "600 K": [-698, -500, -305, -139], "900 K": [-760, -563, -366, -186]}, "seebeck_coefficient_with_scattering_by_density_of_states_microvolt_per_K": {"300 K": [-554, -358, -177, -20], "600 K": [-637, -439, -243, -70], "900 K": [-689, -491, -295, -118]}, "seebeck_coefficient_by_axis_microvolt_per_K": {"a": {"300 K": [-600, -403, -211, -68], "600 K": [-691, -493, -297, -128], "900 K": [-749, -551, -355, -174]}, "b": {"300 K": [-593, -397, -217, -118], "600 K": [-748, -551, -358, -190], "900 K": [-812, -615, -418, -225]}, "c": {"300 K": [-605, -407, -213, -65], "600 K": [-692, -494, -298, -132], "900 K": [-755, -557, -361, -182]}}, "conductivity_over_relaxation_time_1e18_per_ohm_m_s": {"300 K": [0.022, 0.22, 2.2, 21], "600 K": [0.021, 0.21, 2.1, 20], "900 K": [0.02, 0.2, 2.0, 19]}, "conductivity_over_relaxation_time_by_axis_1e18_per_ohm_m_s": {"a": {"300 K": [0.034, 0.34, 3.4, 32], "600 K": [0.032, 0.32, 3.2, 29], "900 K": [0.029, 0.29, 2.9, 27]}, "b": {"300 K": [0.0061, 0.06, 0.57, 8.1], "600 K": [0.0071, 0.071, 0.72, 9.3], "900 K": [0.0087, 0.087, 0.88, 10]}, "c": {"300 K": [0.025, 0.25, 2.5, 23], "600 K": [0.024, 0.24, 2.4, 21], "900 K": [0.022, 0.22, 2.2, 20]}}, "undoped_seebeck_coefficient_microvolt_per_K": {"900 K": -202}, "undoped_seebeck_coefficient_with_scattering_by_density_of_states_microvolt_per_K": {"900 K": -534}, "undoped_seebeck_coefficient_by_axis_microvolt_per_K": {"a": {"900 K": -490}, "b": {"900 K": 374}, "c": {"900 K": -303}}, "undoped_conductivity_over_relaxation_time_1e18_per_ohm_m_s": {"900 K": 0.00064}, "undoped_conductivity_over_relaxation_time_by_axis_1e18_per_ohm_m_s": {"a": {"900 K": 0.00077}, "b": {"900 K": 0.0005}, "c": {"900 K": 0.00065}}, "undoped_carriers_of_each_sign_per_cm3": {"900 K": 1.9e+16}, "fermi_level_above_the_conduction_band_bottom_eV": {"300 K": [-0.11, -0.05, 0.01, 0.16], "600 K": [-0.29, -0.17, -0.04, 0.13], "900 K": [-0.48, -0.3, -0.12, 0.1]}, "conductivity_mass_in_electron_masses": {"300 K": [1.3, 1.3, 1.3, 1.3], "600 K": [1.3, 1.3, 1.3, 1.4], "900 K": [1.4, 1.4, 1.4, 1.5]}, "seebeck_mass_in_electron_masses": {"300 K": [2.3, 2.3, 2.3, 2.5], "600 K": [2.4, 2.4, 2.5, 2.7], "900 K": [2.6, 2.6, 2.7, 2.8]}, "highest_power_factor_over_relaxation_time_1e10_W_per_m_K2_s": {"300 K": 11, "600 K": 39, "900 K": 66}, "doping_at_that_power_factor_per_cm3": {"300 K": 1e+21, "600 K": 1e+21, "900 K": 1e+21}, "seebeck_coefficient_at_that_power_factor_microvolt_per_K": {"300 K": -73, "600 K": -139, "900 K": -186}, "with_a_coefficient_of_at_least_100_microvolt_per_K": {"highest_power_factor_over_relaxation_time_1e10_W_per_m_K2_s": {"300 K": 11}, "doping_at_that_power_factor_per_cm3": {"300 K": 3e+20}, "seebeck_coefficient_at_that_power_factor_microvolt_per_K": {"300 K": -140}}, "gap_of_these_bands_eV": 1.65}, "ground_state": {"method": "r²SCAN", "program": "dft", "energy_above_hull_meV_per_atom": 26, "magnetic_order": "none"}, "notes_on_the_results": {"notes": ["The bands are r²SCAN's, corrected by a fit to HSE06's own levels at 50 k-points. Near the edges the fit misses a point that is left out of it by about 8 meV, on average.", "The bands have a gap of 1.65 eV, against a gap of 0.61 eV in r²SCAN with spin–orbit coupling.", "Within 0.3 eV of their bottom, the conduction bands have minima at a point near k = (0, 0.31, 0) (2 valleys), at the zone-boundary point k = (0.5, 0, 0.5) (one valley, shared by 2 bands, 0.12 eV higher) and at Γ (one valley, 0.22 eV higher). Here k is in the reciprocal axes of the conventional cell. Valleys with a barrier of under 15 meV between them count as one.", "The undoped values hang on the gap, and the coefficient above all on the assumption that electrons and holes have the same relaxation time. At 900 K they hold only for a perfect crystal, since a real one's defects can outnumber so few carriers. At 900 K the coefficient can be tens of μV/K off, since the sums count no state over 18 kT from the Fermi level. At 300 and 600 K the gap is too wide for the sums to give them.", "The highest power factor is sought among the dopings of 10¹⁷ to 10²¹ per cm³ that give the coefficient the carriers' own sign, and leave the Fermi level within 0.5 eV of the gap. At 300, 600 and 900 K it is still rising at one of those limits. At 300 K its coefficient is under 100 μV/K in size, so the carriers' own conduction of heat would leave a poor thermoelectric.", "The remaining notes are on the crystal's structure and ground state.", "Another structure of this formula, one built by analogy with a form of CaRhO₃, in space group Cmcm, lies 25 meV per atom below the crystal.", "In our tests on compounds of Rh, Ir, Pd, Pt or Au with oxygen or a halogen, so narrow a gap in r²SCAN was typically 45 to 65% narrower than HSE06's, which may itself be too wide."]}, "run_times": {"this_property": ["r²SCAN+SOC single point with band energies, 8 runs (20 atoms, 72 k-points): from 17 s (bands at 7 k-points) to 53 s (bands at 73 k-points) on 16 vCPUs (AMD EPYC), summing to 4.8 min.", "Gaussian-process model of a hybrid's correction to the bands, 4 runs: 2 to 3 s each on 4 vCPUs, summing to 10 s.", "HSE06+SOC single point with band energies, 7 runs (20 atoms, 3×3×3 k-mesh, bands at 6 k-points, light settings): 1.7 to 2.0 min each on 32 vCPUs (AMD EPYC), summing to 13 min.", "BoltzTraP2, band interpolation and Boltzmann transport (20 atoms, 11 bands, 292 irreducible k-points): 6 s on 4 vCPUs (AMD EPYC).", "BoltzTraP2, band interpolation and search for valleys (20 atoms, 11 bands, 292 irreducible k-points): 4 s on 4 vCPUs (AMD EPYC).", "Together these used 8.3 vCPU-hours."]}}